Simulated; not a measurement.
{"formula": "PbCeCuS4", "space_group": "P2_1/m", "property": "magnetic ground state among collinear orders", "method": {"name": "r²SCAN", "program": "dft", "known_error": "On compounds of Ce, Yb and the actinides in our tests, it told rightly whether a magnet has a net moment or is an antiferromagnet in 29 of 41, and gave moments to 30 of 43 that have no magnetic order. Its competing phases and elements may have used any of our builds. Put on one zero, their energies agreed within 0.13 meV per atom in nine of ten, but about one magnetic run in fifty ended in another state."}, "notes": ["The moments are spins alone, and a site's is that within a sphere whose radius is about 0.4 of its atom's shortest bond.", "The values leave out spin–orbit coupling.", "r²SCAN leaves the 4f electron of trivalent Ce at the Fermi level, which can make an insulator a metal. A partly filled 4f shell has several states in r²SCAN, and a calculation can end in one that is up to 0.1 eV per atom above the lowest."], "caution": "Some of these results are doubtful; see the notes after them.", "structure": {"cell": {"a": 6.825, "b": 5.567, "c": 8.349, "beta": 107.44}, "sites": [["Pb", "2e", 0.2113, 0.25, 0.4454], ["Ce", "2e", 0.2368, 0.25, 0.9403], ["Cu", "2e", 0.7388, 0.25, 0.8176], ["S", "2e", 0.9245, 0.25, 0.0922], ["S", "2e", 0.9322, 0.25, 0.6332], ["S", "4f", 0.4811, 0.5149, 0.7708]], "relaxed_in": "r²SCAN", "starting_structure": "a calculated one from the Alexandria database"}, "values": {"magnetic_order": "antiferromagnetic", "kind_of_order_is_decided_in_this_method": false, "net_moment_μB_per_formula_unit": 0.0, "site_moments_μB": {"Ce": [0.23, -0.23]}, "list_of_orders": [{"order": "the ground state's order (spins opposed in none of the Ce–Ce pairs at 4.61 Å and all at 7.62 Å)", "energy_meV_per_magnetic_atom": -10.0}, {"order": "spins opposed in all of the Ce–Ce pairs at 4.61 Å and all at 7.62 Å", "energy_meV_per_magnetic_atom": -4.0}, {"order": "spins opposed in all of the Ce–Ce pairs at 4.61 Å and none at 7.62 Å", "energy_meV_per_magnetic_atom": -3.9}, {"order": "no moments", "energy_meV_per_magnetic_atom": 0}]}, "ground_state": {"method": "r²SCAN", "program": "dft", "energy_above_hull_meV_per_atom": 48}, "notes_on_the_results": {"notes": ["By their coarse meshes of k-points, the list's energies can be several meV off.", "The magnetic order is undecided, since the lowest states are too close to rank with confidence. The values are for one of them. Spins are parallel out to 6.83 Å, and opposed in all of the Ce–Ce pairs at 7.62 Å and in all at 8.35 Å. The spins form (001) layers 0.9 to 7.0 Å apart, two up and two down. Only some starts reach its moments, and DFT often gives such a metal moments that the real one lacks, so this one's may not be real.", "This is the lowest state found from 12 collinear starts. The list's distances and energies, per Ce, are from rougher runs with fewer k-points, on the structure relaxed from parallel spins. With the two compared states relaxed and with the full k-points, this state lies 3.8 meV per Ce below the state without moments.", "Spin–orbit coupling takes the ground state's density of states at the Fermi level from 0.37 to 0.67 per eV per atom. So large a change may come from a sharp peak, and is then unreliable."]}}